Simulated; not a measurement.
{"fragment": "Si2H6", "formula": "Si2H6", "covered_by": "PF3*, 2 in the cell, or 1.7 a nm²", "face": "NiSi₂(111)", "about": "Part of a network of reactions for the thermal atomic layer deposition of NiSi2 on itself. The slab was cut from the crystal at rev-vdW-DF2's lattice (a = 5.437 Å), and is 10.9 Å thick, with its lowest 50% of atoms held and Si outermost. In rev-vdW-DF2 it had the lowest surface energy of 18 endings of 9 low-index faces that aren't polar, each in its smallest cell, at chemical potentials midway between those of the film's equilibria with its two neighbouring solids. In rev-vdW-DF2's tests of this slab with Cl, CO and an adatom, a finer k-mesh than the energies' moved an energy of adsorption by up to 0.02 eV (2.5%), a wider cell (where the site was the same) by 0.009 eV (1.1%), and more held layers by 0.01 eV (1.2%), where the percentages are of those energies' mean size.", "method": "Plane-wave PAW DFT in our DFT code. rev-vdW-DF2 made the structures and vibrations, from starts that learned potentials proposed, and r²SCAN+rVV10, optB88-vdW and RPBE are single points on those structures. optB88-vdW is close kin to rev-vdW-DF2, so their agreement shows little. RPBE has no dispersion, so it binds large fragments too weakly, to the slab and to each other. A star marks what is adsorbed. Energies are electronic, with no zero-point energy unless they say so. PET-MAD ran with D3 dispersion. The slab is Ni36Si72, with its lowest 54 atoms held, in a cell of 1.15 nm² by 30 Å, with a dipole correction. Its k-mesh is 2×2 shifted for structures and 3×3 shifted for energies, which are extrapolated from a Gaussian smearing of 0.2 eV. Each energy had a search for lower electronic states. rev-vdW-DF2's also tested for a magnet, and the other methods have spin only where it found one. In a bond or a structure the slab's atoms are marked (s) and the layer's (l), and z is from the slab's highest atom under the layer alone. Atoms count as bonded within 1.22 times the sum of their covalent radii plus 0.1 Å, and hollows of different stacking aren't told apart. Wavenumbers are with the slab held still, so by the reduced mass the stretch of a bond to one of its atoms is too low, by up to about half where that atom is much the lighter. The layer is held still too, so the stretch of a heavy atom's bond to one of its light atoms can be several times too low. The layer's copies are spectators, and whatever the equation names is added to them. Every structure has that same count, which stay whole on the slab but are arranged anew, and its energy is taken against the layer alone, as its own search arranged it, which needn't be the lowest way. What is added can squeeze the spectators into the rest of a small cell, which can cost more than on a wide face at this coverage. Only a metal atom that is added, bare or in a complex, may bond to spectators, and not if one of its ligands is their like. Any other bond to one counts as another species, and so as another step. Whether such a layer would form, or last at a process's temperature, isn't tested here.", "the_layer_alone_in_rev-vdW-DF2": {"copies_by_their_bonds": {"P to 1 Si": 2}}, "known_errors": ["Against 9 binding energies of H, O and small molecules on Ru, Rh and Ir, derived from measurements, the mean absolute error was 0.33 eV (29% of the mean size) in rev-vdW-DF2, 0.49 (43%) in r²SCAN+rVV10, 0.33 (29%) in optB88-vdW and 0.29 (25%) in RPBE. In rev-vdW-DF2, all of them were too strong. RPBE's error is mostly that of NH₃ and two alkanes, which it binds too weakly or not at all. In rev-vdW-DF2, 7 differences between them of over 0.2 eV (0.61 on average) were 25% off, and 100% had the right sign. So rev-vdW-DF2 missed our pass mark (0.2 eV and 25%, with differences under 50% off and 85% right in sign). Trends between faces are barely tested. No measured case had a halogen, a precursor or a large ligand, or was on Mo or a compound.", "That check is of clean faces. Among spectators only two values were checked, water's binding among O on Ru and CO's barrier to burning among O on Rh (with 0.44 of a layer, against the measured 0.5), and the mean absolute error was 0.18 eV (20% of the mean size) in rev-vdW-DF2, 0.33 (37%) in r²SCAN+rVV10, 0.18 (21%) in optB88-vdW and 0.27 (30%) in RPBE. These are too few for a pass.", "A lower arrangement may exist. A fragment that is no step's reactant has seldom had such a start.", "Of 161 random states and tops on covered faces, a search twice as long from another seed found one lower by over 0.1 eV for 29 (18%), by 1.12 eV at most, and only a higher one for 25. It found one for 1 of the 2 that had none.", "In 14 random cases with no spin in the narrower cells, VASP's r²SCAN+rVV10 gave the saddles' heights over their two ends within 0.008 eV of this program's on average (1.0% of their mean size), and 0.04 eV at worst."], "search": "The learned potential PET-MAD relaxed 56 starts, and then 32 changes to the lowest. The starts brought the free molecule down onto the layer or into a hole in it, or took its poses from the clean face, so a lower form may lie behind a barrier. Another learned potential relaxed the lowest again. DFT relaxed 5 of the proposed structures.", "reaction": "Si2H6(g) → Si2H6*", "its_energy_eV": {"covered": {"rev-vdW-DF2": -0.42, "r²SCAN+rVV10": -0.39, "optB88-vdW": -0.53, "RPBE": 0.2, "range": "0.73 eV, 190% of their mean size (0.14 eV without RPBE)", "signs": "differ, but only by RPBE's"}, "clean": {"rev-vdW-DF2": -0.36, "r²SCAN+rVV10": -0.35, "optB88-vdW": -0.44, "RPBE": 0.2}}, "rise_from_the_clean_face_eV": {"rev-vdW-DF2": -0.06, "r²SCAN+rVV10": -0.04, "optB88-vdW": -0.1, "RPBE": 0.0, "range": "0.10 eV, of values near zero (0.06 eV without RPBE)", "signs": "too near zero to tell"}, "in_rev-vdW-DF2": {"bonded": "it lies clear of the slab", "bonded_on_the_clean_face": "no bond to the slab", "bonds_to_the_slab_Å": "none, and the nearest contact is 3.13 Å", "own_bonds_Å": {"Si1–H2": 1.5, "Si1–H3": 1.5, "Si1–H4": 1.5, "Si1–Si5": 2.35, "Si5–H6": 1.5, "Si5–H7": 1.5, "Si5–H8": 1.5}, "bader_charge_e": -0.04, "bader_charges_e": {"Si1": 1.93, "H2": -0.65, "H3": -0.64, "H4": -0.66, "Si5": 1.93, "H6": -0.65, "H7": -0.66, "H8": -0.65}, "work_function_eV": {"the_layer_alone": 4.33, "with_it": 4.38}, "wavenumbers_cm-1": "32 38 53 61 79 127 171 357 376 414 586 601 796 874 891 899 912 917 2122 2127 2128 2139 2146 2153", "to_the_nearest_spectators_Å": ["H3–F(l) 2.82", "Si1–F(l) 4.23"], "structure_Å": "Si1 0.00 0.00 3.44; H2 -0.02 -0.75 4.73; H3 1.29 0.75 3.35; H4 -0.05 -1.00 2.32; Si5 -1.82 1.49 3.41; H6 -3.11 0.76 3.24; H7 -1.69 2.52 2.33; H8 -1.85 2.21 4.72; F(l) 2.90 3.05 3.05; F(l) 3.83 -1.73 2.97"}, "run_times": ["a search for a fragment's layers with the learned potential PET-MAD (144 atoms): 3,262 s on 16 vCPUs (AMD EPYC).", "anneals by molecular dynamics, and relaxations with a learned potential, and not DFT (116 atoms): 118 s on one shared H100.", "relaxations with a learned potential, and not DFT, 2 runs (116 to 124 atoms): 1 to 2 s each on one shared H100.", "rev-vdW-DF2 relaxation of a slab in our DFT code, 9 runs (116 to 124 atoms): 98 to 362 s each on 16 vCPUs (AMD EPYC, Intel Xeon).", "rev-vdW-DF2 single point on a slab in our DFT code, with a search for lower electronic states, 4 runs (116 to 124 atoms): 29 to 543 s each on 16 vCPUs (AMD EPYC, Intel Xeon).", "a search for a fragment's poses with the learned potential PET-MAD (116 atoms): 408 s on 16 vCPUs (AMD EPYC).", "a search for a fragment's poses among spectators with the learned potential PET-MAD (124 atoms): 600 s on 16 vCPUs (Intel Xeon).", "r²SCAN+rVV10 single point on a slab in our DFT code, with a search for lower electronic states, 2 runs (116 to 124 atoms): 179 to 324 s each on 16 vCPUs (AMD EPYC, Intel Xeon).", "optB88-vdW single point on a slab in our DFT code, with a search for lower electronic states, 2 runs (116 to 124 atoms): 73 to 109 s each on 16 vCPUs (AMD EPYC, Intel Xeon).", "RPBE single point on a slab in our DFT code, with a search for lower electronic states, 2 runs (116 to 124 atoms): 86 to 116 s each on 16 vCPUs (Intel Xeon).", "rev-vdW-DF2 force constants of an adsorbate by finite differences in our DFT code, 2 runs (124 atoms): 614 to 961 s each on 16 vCPUs (Intel Xeon)."]}